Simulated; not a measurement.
{"formula": "Cu2CoSnS4", "space_group": "I-42m", "property": "relaxed structure and ground state", "method": {"name": "LAK", "program": "VASP 6.6.1", "in_general": "The crystal is relaxed with density functional theory in VASP, a plane-wave PAW code, using LAK, a meta-GGA functional, with spin. DFT starts from a learned potential's guess (PET-MAD or PET-OMat) where that lies near the starting structure, and from the starting structure too where the guess goes far. A few collinear magnetic orders are tried wherever a moment survives, and the relaxation keeps the starting symmetry unless such an order lowers it. All this is at 0 K, for perfectly ordered crystals, without zero-point energy, spin–orbit coupling, a Hubbard U or long-range dispersion forces. VASP gives the energies, forces and stresses, and our own optimiser moves the atoms and the cell, with the stress corrected for the finite cutoff."}, "structure": {"cell": {"a": 5.476, "c": 10.953}, "sites": [["Cu", "4d", 0, 0.5, 0.25], ["Co", "2a", 0, 0, 0], ["Sn", "2b", 0, 0, 0.5], ["S", "8i", 0.2403, 0.2403, 0.1299]], "relaxed_in": "LAK", "starting_structure": "a measured one from the Crystallography Open Database", "before_relaxation": {"space_group": "I-42m", "cell": {"a": 5.396, "c": 10.789}, "sites": [["Cu", "4d", 0, 0.5, 0.25], ["Co", "2a", 0, 0, 0], ["Sn", "2b", 0, 0, 0.5], ["S", "8i", 0.2421, 0.2421, 0.1332]]}}, "values": {"volume_Å3_per_atom": 20.53, "density_g_per_cm3": 4.38, "formation_energy_eV_per_atom": -0.531, "band_gap_eV": 0.88, "least_direct_gap_eV": 0.89, "magnetic_order": "antiferromagnetic", "net_spin_moment_μB_per_formula_unit": 0.0, "largest_atomic_spin_moment_μB": 2.41}, "measured": ["Measured at an unlisted temperature: a = 5.396 Å and c = 10.789 Å (Gulay et al., Journal of Alloys and Compounds 377, 306, 2004; COD 1533607). The relaxed volume is 4.5% larger. In the measured cell, the relaxed fractional coordinates put every atom within 0.04 Å of its measured place."], "notes_on_the_results": {"notes": ["Relaxed Cu₂CoSnS₄: space group I-42m, 8 atoms in the primitive cell, 20.53 Å³ per atom, 4.38 g/cm³", "Neighbours: Cu has 4 S at 2.34 Å [CuS₄ tetrahedron]. Co has 4 S at 2.34 Å [CoS₄ tetrahedron, angles 105 to 112°]. Sn has 4 S at 2.46 Å [SnS₄ tetrahedron]. S has 2 Cu at 2.34 Å, 1 Co at 2.34 Å and 1 Sn at 2.46 Å. The shortest Cu–Cu distance is 3.87 Å, Co–Sn 3.87 Å, Cu–Co 3.87 Å and Cu–Sn 3.87 Å.", "Formation energy: −0.531 eV per atom, from fcc Cu (space group Fm-3m), ferromagnetic fcc Co (space group Fm-3m; LAK puts this form 66 meV per atom lower than hcp Co), grey Sn (space group Fd-3m) and orthorhombic S₈ (space group Fddd).", "Magnetism: antiferromagnetic, with no net moment. Spins are opposed in half of the Co–Co pairs at 5.48 Å and in half at 6.71 Å. The spins form alternating (101) layers, 4.9 Å apart. The moments within atomic spheres, whose radii are about 0.4 of each atom's shortest bond and so grow with it, are Cu ±0.03, Co ±2.41, S ±0.05 μB.", "This is the lowest state found from five collinear starts. On the structure relaxed from parallel spins, rougher runs with fewer k-points give the states these energies in meV per Co, by the share of Co–Co pairs that are opposed: this order (half at 5.48 Å and half at 6.71 Å), −15.5; all at 5.48 Å and half at 6.71 Å, −8.3; none at 5.48 Å and all at 6.71 Å, −6.0; parallel, 0. With the full k-points, and relaxed only where that promised a gain, this state lies 14.4 meV per Co below parallel spins. Relaxing this order promised next to no gain, so its structure is the one to which the parallel start relaxed. The list leaves out the state without moments, which lies at +2082.", "Band gap (LAK): 0.88 eV, indirect. The least direct gap is 0.89 eV. That is in the zone of the magnetic cell, which is twice as large as the crystal's primitive cell and folds its bands."]}, "run_times": {"this_calculation": ["VASP, LAK single point, 9 runs: from 72 s (8 atoms, 75 k-points, light settings) to 16 min (16 atoms, 32 k-points, spin-polarised, light settings) on 4 vCPUs (Intel Xeon), summing to 57 min.", "VASP, LAK single point, 2 runs (16 atoms, spin-polarised): 3.8 min (32 k-points, light settings) and 8.7 min (64 k-points) on 16 vCPUs (Intel Xeon).", "The learned potential PET-OMat, finite-difference Hessian to precondition DFT's relaxation (8 atoms): 11 s on 4 vCPUs (AMD EPYC).", "VASP, LAK relaxation (8 atoms, 75 k-points, spin-polarised, 4 steps): 6.4 min on 16 vCPUs (AMD EPYC).", "VASP, LAK single point with band energies (16 atoms, 64 k-points, bands at 216 k-points, spin-polarised): 62 min on 16 vCPUs (AMD EPYC).", "Together these used 25 vCPU-hours."]}}